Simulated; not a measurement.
{"formula": "KInS2", "space_group": "C2/c", "property": "relaxed structure and ground state", "method": {"name": "rVV10", "program": "VASP 6.6.1", "in_general": "The crystal is relaxed with density functional theory in VASP, a plane-wave PAW code, using rVV10, a nonlocal van der Waals functional, with spin. DFT starts from a learned potential's guess (PET-MAD or PET-OMat) where that lies near the starting structure, and from the starting structure too where the guess goes far. A few collinear magnetic orders are tried wherever a moment survives, and the relaxation keeps the starting symmetry unless such an order lowers it. All this is at 0 K, for perfectly ordered crystals, without zero-point energy, spin–orbit coupling or a Hubbard U. VASP gives the energies, forces and stresses, and our own optimiser moves the atoms and the cell, with the stress corrected for the finite cutoff."}, "structure": {"cell": {"a": 11.102, "b": 11.102, "c": 15.032, "beta": 100.73}, "sites": [["K", "8f", 0.0345, 0.1888, 0.3816], ["K", "8f", 0.2178, 0.4382, 0.1211], ["In", "8f", 0.0999, 0.1879, 0.6525], ["In", "8f", 0.1488, 0.4364, 0.8478], ["S", "4e", 0, 0.4267, 0.25], ["S", "4e", 0, 0.9495, 0.25], ["S", "8f", 0.0507, 0.3121, 0.9522], ["S", "8f", 0.2011, 0.0638, 0.549], ["S", "8f", 0.2384, 0.188, 0.2494]], "relaxed_in": "rVV10", "starting_structure": "a measured one from the Crystallography Open Database", "before_relaxation": {"space_group": "C2/c", "cell": {"a": 11.003, "b": 10.995, "c": 15.021, "beta": 100.6}, "sites": [["K", "8f", 0.0342, 0.1874, 0.384], ["K", "8f", 0.2168, 0.4382, 0.1165], ["In", "8f", 0.1004, 0.1885, 0.6552], ["In", "8f", 0.1478, 0.4361, 0.8448], ["S", "4e", 0, 0.4284, 0.25], ["S", "4e", 0, 0.9487, 0.25], ["S", "8f", 0.0485, 0.3129, 0.9464], ["S", "8f", 0.2017, 0.0643, 0.5557], ["S", "8f", 0.2403, 0.1879, 0.2494]]}}, "values": {"volume_Å3_per_atom": 28.44, "density_g_per_cm3": 3.18, "formation_energy_eV_per_atom": -1.001, "band_gap_eV": 1.84, "least_direct_gap_eV": 1.84, "magnetic_order": "none"}, "measured": ["Measured at an unlisted temperature: a = 11.003 Å, b = 10.995 Å, c = 15.021 Å and β = 100.60° (Eisenmann and Hofmann, Zeitschrift für Kristallographie 195, 318, 1991; COD 8104474). The relaxed volume is 1.9% larger. In the measured cell, the relaxed fractional coordinates put every atom within 0.10 Å of its measured place."], "notes_on_the_results": {"notes": ["Relaxed KInS₂: space group C2/c, 32 atoms in the primitive cell, 28.44 Å³ per atom, 3.18 g/cm³", "Neighbours: K1 has 6 S (2 at 3.15, 2 at 3.28 and 2 at 3.29 Å) [distorted KS₆ trigonal prism]. K2 has 6 S (1 at 3.18, 1 at 3.19 and 4 at 3.37 Å) [distorted KS₆ trigonal prism]. In1 and In2 have 4 S at 2.49 to 2.51 Å [InS₄ tetrahedron, angles 104 to 113°]. S1, S2 and S5 have 2 In at 2.51 Å (105° apart) and 4 K at 3.28 to 3.37 Å. S3 and S4 have 2 In at 2.49 to 2.50 Å (103 to 105° apart) and 2 K at 3.15 to 3.19 Å. The shortest K–In distance is 3.88 Å, K–K 3.89 Å and In–In 3.90 Å.", "Formation energy: −1.001 eV per atom, from bcc K (space group Im-3m), fcc In (space group Fm-3m, not its usual form) and orthorhombic S₈ (space group Fddd).", "Magnetism: no moments survive from a start with parallel spins.", "Band gap (rVV10): 1.84 eV, direct, at Γ. The valence bands are as high at a point near k = (0.19, 0.19, −0.11), to within 0.01 eV. Here k is in the reciprocal axes of the conventional cell."]}, "run_times": {"this_calculation": ["The learned potential PET-MAD, first guess at the structure, which DFT may not use (32 atoms): 13 s on 4 vCPUs (AMD EPYC).", "VASP, rVV10 single point, 2 runs (32 atoms): 3.0 min (9 k-points, spin-polarised, light settings) and 7.6 min (24 k-points) on 32 vCPUs (AMD EPYC).", "The learned potential PET-OMat, finite-difference Hessian to precondition DFT's relaxation (32 atoms): 12 s on 4 vCPUs (Intel Xeon).", "VASP, rVV10 relaxation (32 atoms, 9 k-points, 4 steps): 8.7 min on 32 vCPUs (AMD EPYC).", "VASP, rVV10 single point with band energies (32 atoms, 12 k-points, bands at 76 k-points): 29 min on 32 vCPUs (AMD EPYC).", "Together these used 26 vCPU-hours."]}}